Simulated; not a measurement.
{"formula": "TiCoZn", "space_group": "Cmcm", "property": "magnetic moments under pressure", "method": {"name": "r²SCAN, from cells of slightly less and more volume with the shape and atoms relaxed, at 0 K", "program": "dft", "known_error": "In our tests of r²SCAN on three strongly magnetic metals, the net moment's fall with pressure was within 12% of the measured one in two of them, but three times too small in YFe₂, and in 29 crystals whose d ln m/d ln V was 1 or more, another meta-GGA found no magnetic order in half, and typically differed by a factor of two in the rest."}, "notes": ["The remaining notes are on the crystal's structure and ground state.", "r²SCAN puts the magnetic metals Cr, Fe and Co too low in energy beside many of their compounds, so one that has been made can seem unstable, most of all where that element is among its competing phases."], "caution": "The crystal's structure or ground state is in some doubt; see the notes after the results.", "structure": {"cell": {"a": 3.975, "b": 8.181, "c": 4.91}, "sites": [["Ti", "4c", 0, 0.2954, 0.25], ["Co", "4c", 0, 0.6063, 0.25], ["Zn", "4a", 0, 0, 0]], "relaxed_in": "r²SCAN", "starting_structure": "a calculated one from the Alexandria database"}, "values": {"log_moment_slope_with_log_volume": 12.0, "hydrostatic_bulk_modulus_GPa": 141}, "ground_state": {"method": "r²SCAN", "program": "dft", "energy_above_hull_meV_per_atom": 78, "magnetic_order": "antiferromagnetic", "kind_of_order_is_decided_in_this_method": false}, "notes_on_the_results": {"notes": ["With 2% less and more volume (steps of 0.02 in ln V), and the shape and atoms relaxed, in the same magnetic order, the pressure changes by +2.95 and −2.71 GPa, which is a bulk modulus of 141 GPa. Each 1% of volume changes a by 0.34%, b by 0.25% and c by 0.41%.", "The integral of the spin density's size, which is 0.34 μB per atom, changes by −27.23% when squeezed and by +20.62% when stretched, so d ln m/d ln V is 11.96.", "The remaining notes are on the crystal's structure and ground state.", "The magnetic order is undecided, since the lowest states are too close to rank with confidence. DFT often gives a metal weak moments that the real one lacks, so this one's may not be real."]}, "run_times": {"this_property": ["r²SCAN relaxation in a fixed cell, 7 runs (12 atoms, 560 k-points, spin-polarised): from 20 s (2 steps) to 47 s (4 steps) on 16 vCPUs, summing to 4.1 min."]}}